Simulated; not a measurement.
{"formula": "Li2EuGeSe4", "space_group": "I-42m", "property": "magnetic ground state among collinear orders", "method": {"name": "r²SCAN", "program": "dft", "known_error": "On compounds whose moments are Eu's in our tests, it told rightly whether a magnet has a net moment or is an antiferromagnet in 40 of 65, gave a net moment to 25 of the 51 antiferromagnets, and gave moments to all 6 that have no magnetic order. Its competing phases and elements may have used any of our builds. Put on one zero, their energies agreed within 0.13 meV per atom in nine of ten, but about one magnetic run in fifty ended in another state."}, "notes": ["The moments are spins alone, and a site's is that within a sphere whose radius is about 0.4 of its atom's shortest bond.", "r²SCAN can make the volume of a compound of divalent Eu 5% too small.", "r²SCAN puts europium's filled 4f states too high, so the real gap may be much wider than r²SCAN's."], "caution": "Some of these results are doubtful; see the notes after them.", "values": {"magnetic_order": "antiferromagnetic", "kind_of_order_is_decided_in_this_method": true, "net_moment_μB_per_formula_unit": 0.0, "site_moments_μB": {"Eu": [6.9, -6.9]}, "list_of_orders": [{"order": "the ground state's order (spins opposed in all of the Eu–Eu pairs at 6.30 Å and none at 6.90 Å)", "energy_meV_per_magnetic_atom": -2.4}, {"order": "spins opposed in half of the Eu–Eu pairs at 6.30 Å and half at 6.90 Å", "energy_meV_per_magnetic_atom": -1.7}, {"order": "spins opposed in half of the Eu–Eu pairs at 6.30 Å and all at 6.90 Å", "energy_meV_per_magnetic_atom": -1.4}, {"order": "parallel spins", "energy_meV_per_magnetic_atom": 0}]}, "structure": {"cell": {"a": 6.899, "c": 7.979}, "sites": [["Li", "4d", 0, 0.5, 0.25], ["Eu", "2a", 0, 0, 0], ["Ge", "2b", 0, 0, 0.5], ["Se", "8i", 0.199, 0.199, 0.3319]], "relaxed_in": "r²SCAN", "starting_structure": "a calculated one, made by putting other elements into a structure from the Materials Project or the Crystallography Open Database and relaxing it with the learned potential PET-OMat"}, "ground_state": {"method": "r²SCAN", "program": "dft", "energy_above_hull_meV_per_atom": 0}, "notes_on_the_results": {"notes": ["By their coarse meshes of k-points, the list's energies can be several meV off.", "Spins are opposed in all of the Eu–Eu pairs at 6.30 Å and in none at 6.90 Å. The spins form alternating (001) layers, 4.0 Å apart. The pairs that Se bridges at over 140° are Eu–Se–Eu at 6.30 Å (151°), all opposed. With its spins parallel, the net moment is 7.00 μB per formula unit, which counts the spin outside the spheres too.", "This is the lowest state found from four collinear starts. The list's distances and energies, per Eu, are from rougher runs with fewer k-points, on the structure relaxed from parallel spins. With the full k-points, and relaxed only where that promised a gain, this state lies 2.3 meV per Eu below parallel spins. Relaxing this order promised next to no gain, so its structure is the one to which the parallel start relaxed."]}}